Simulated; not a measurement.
{"formula": "Er2Al3Si2", "space_group": "C2/m", "property": "relaxed structure and formation energy", "method": {"name": "r²SCAN", "program": "our DFT code", "known_error": "On compounds of trivalent lanthanides with 4f in the core in our tests, it missed measured volumes by 1.5% and five formation enthalpies by 0.1 eV per atom on average. Its competing phases and elements may have used one too. Put on one zero, their energies agreed within 0.13 meV per atom in nine of ten, but about one magnetic run in fifty ended in another state."}, "notes": ["A learned potential took the relaxation's first steps, and DFT finished it. No distortion of lower symmetry was looked for, except any that an order of spins or orbitals brings, so the crystal may be unstable against one.", "The hull is built from a list of measured and predicted phases of these elements, in the same method. Most of those were relaxed by a learned potential and then loosely by DFT, which in a few left the potential's cell as it was.", "The states at the Fermi level are averaged over about 0.1 eV.", "A label such as Al1 counts that element's sites, in the structure's order.", "The formation energy is relative to hcp Er (taken without spin, though weak 5d moments would lower it by about 20 meV per atom), fcc Al and diamond Si.", "Our list of phases has no other structure of this formula, so none was compared.", "Er is calculated as trivalent, with its 4f electrons held in the core, so their moment and levels are left out. Its PAW file is pslibrary's, regenerated with an added f projector that was set by agreement with VASP.", "Holding 4f in the core leaves false steps in formation energy from one lanthanide to the next. The energy above the hull mostly cancels these steps. A frozen 4f shell overstates the lanthanides' contraction. In our r²SCAN tests against measured cells, insulators' volumes were typically 2% too large with Pr or Nd and 1 to 2% too small with Dy to Tm, against 0.5% too large with Y, La or Lu."], "values": {"formation_energy_eV_per_atom": -0.578, "energy_above_hull_meV_per_atom": 0, "band_gap_eV": 0.0, "states_at_fermi_level_per_eV_per_atom": 0.26, "unenhanced_sommerfeld_coefficient_mJ_per_K2_per_mol_of_atoms": 0.62, "density_g_per_cm3": 6.05, "volume_Å3_per_atom": 18.5, "magnetic_order_without_4f_moments": "none", "dimensions_of_bonding": 3, "is_polar": false, "nearest_neighbours_Å": {"Si–Si": 2.36, "Al–Si": 2.59, "Er–Si": 2.85}, "neighbours": {"Er": "5 Si (1 at 2.85, 2 at 2.93 and 2 at 2.97 Å), 7 Al at 3.00 to 3.51 Å and 3 Er (1 at 3.64 and 2 at 3.74 Å)", "Al1": "2 Si at 2.69 Å (180° apart), 4 Er at 3.00 Å and 6 Al at 3.03 Å", "Al2": "2 Si at 2.59 Å, 5 Al (2 at 2.75 and 3 at 3.03 Å) and 4 Er (2 at 3.15, 1 at 3.17 and 1 at 3.21 Å)", "Si": "1 Si at 2.36 Å, 3 Al (2 at 2.59 and 1 at 2.69 Å) and 5 Er (1 at 2.85, 2 at 2.93 and 2 at 2.97 Å)"}, "lowest_mixture_of_other_formulas": [{"formula": "ErAlSi", "space_group": "Cmcm", "share_of_atoms": 0.857, "formation_energy_eV_per_atom": -0.669, "structure_is_from": "the Materials Project"}, {"formula": "Al", "share_of_atoms": 0.143}], "energy_above_that_mixture_meV_per_atom": -5}, "measured": ["Measured at an unlisted temperature: a = 10.044 Å, b = 4.001 Å, c = 6.543 Å and β = 100.67° (Bobev et al., Journal of Solid State Chemistry 178, 2091, 2005; COD 1535325). The relaxed volume is 0.2% larger. In the measured cell, the relaxed fractional coordinates put every atom within 0.02 Å of its measured place.", "Measured: band gap 0 eV (metallic, no gap).", "Measured: volume 18.46 Å³/atom (diffraction)."], "structure": {"cell": {"a": 10.047, "b": 4.005, "c": 6.55, "beta": 100.7}, "sites": [["Er", "4i", 0.3805, 0, 0.6774], ["Al", "2a", 0, 0, 0], ["Al", "4i", 0.3058, 0, 0.1324], ["Si", "4i", 0.093, 0, 0.6401]], "relaxed_in": "r²SCAN", "before_relaxation": {"source": "a measured one from the Crystallography Open Database", "space_group": "C2/m", "cell": {"a": 10.044, "b": 4.001, "c": 6.543, "beta": 100.67}, "sites": [["Er", "4i", 0.3806, 0, 0.6774], ["Al", "2a", 0, 0, 0], ["Al", "4i", 0.3052, 0, 0.1341], ["Si", "4i", 0.0936, 0, 0.6383]]}}, "notes_on_the_results": {"notes": ["The relaxed crystal is itself among the listed phases, one from the Materials Project, and the Materials Project or the COD lists a sample in its space group.", "No moments survive from a start with parallel spins."]}, "run_times": {"relaxation_and_ground_state": ["Our DFT code, r²SCAN single point, 3 runs (7 atoms): from 7 s (288 k-points, light settings) to 13 s (288 k-points, spin-polarised, light settings) on 4 vCPUs (AMD EPYC), summing to 28 s.", "Our DFT code, r²SCAN single point (7 atoms, 768 k-points): 9 s on 16 vCPUs (AMD EPYC).", "Our DFT code, r²SCAN relaxation, 2 runs (7 atoms): 11 s (300 k-points, 7 steps) and 14 s (768 k-points, 5 steps) on 16 vCPUs (AMD EPYC).", "Our DFT code, r²SCAN single point with band energies (7 atoms, 360 k-points, bands at 432 k-points): 9 s on 16 vCPUs (AMD EPYC).", "Together these used 13 vCPU-minutes."]}}